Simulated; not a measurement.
{"fragment": "MoOCl4", "formula": "MoOCl4", "covered_by": "H*, 9 in the cell, or 7.3 a nm²", "face": "tetragonal MoSi₂(112)", "about": "Part of a network of reactions for the thermal atomic layer deposition of MoSi2 on itself. The slab was cut from the crystal at rev-vdW-DF2's lattice (a = 3.215, c = 7.867 Å), and is 8.3 Å thick, with its lowest 57% of atoms held and Si outermost. In rev-vdW-DF2 it had the lowest surface energy of 19 endings of 9 low-index faces that aren't polar, each in its smallest cell, at chemical potentials midway between those of the film's equilibria with its two neighbouring solids. In rev-vdW-DF2's tests of this slab with Cl, CO and an adatom, a finer k-mesh than the energies' moved an energy of adsorption by up to 0.02 eV (1.8%), a wider cell (where the site was the same) by 0.03 eV (2.3%), and more held layers by 0.09 eV (7.4%), where the percentages are of those energies' mean size. Its outer atoms shift off their symmetric places, in patterns that lie within 0.02 eV a cell of one another. The film is taken to be this form of the crystal, though it may grow in another, or be amorphous.", "method": "Plane-wave PAW DFT in our DFT code. rev-vdW-DF2 made the structures and vibrations, from starts that learned potentials proposed, and r²SCAN+rVV10, optB88-vdW and RPBE are single points on those structures. optB88-vdW is close kin to rev-vdW-DF2, so their agreement shows little. RPBE has no dispersion, so it binds large fragments too weakly, to the slab and to each other. A star marks what is adsorbed. Energies are electronic, with no zero-point energy unless they say so. PET-MAD ran with D3 dispersion. The slab is Mo24Si60, with its lowest 48 atoms held, in a cell of 1.24 nm² by 27.5 Å, with a dipole correction. Its k-mesh is 2×2 shifted for structures and 3×3 for energies, which are extrapolated from a Gaussian smearing of 0.2 eV. Each energy had a search for lower electronic states. rev-vdW-DF2's also tested for a magnet, and the other methods have spin only where it found one. In a bond or a structure the slab's atoms are marked (s) and the layer's (l), and z is from the slab's highest atom under the layer alone. Atoms count as bonded within 1.22 times the sum of their covalent radii plus 0.1 Å, and hollows of different stacking aren't told apart. Wavenumbers are with the slab held still, so by the reduced mass the stretch of a bond to one of its atoms is too low, by up to about half where that atom is much the lighter. The layer is held still too, so the stretch of a heavy atom's bond to one of its light atoms can be several times too low. The layer's copies are spectators, and whatever the equation names is added to them. Every structure has that same count, which stay whole on the slab but are arranged anew, and its energy is taken against the layer alone, as its own search arranged it, which needn't be the lowest way. What is added can squeeze the spectators into the rest of a small cell, which can cost more than on a wide face at this coverage. Only a metal atom that is added, bare or in a complex, may bond to spectators, and not if one of its ligands is their like. Any other bond to one counts as another species, and so as another step. Whether such a layer would form, or last at a process's temperature, isn't tested here.", "the_layer_alone_in_rev-vdW-DF2": {"copies_by_their_bonds": {"H to 1 Si": 6, "H to 1 Mo and 1 Si": 3}}, "known_errors": ["Against 9 binding energies of H, O and small molecules on Ru, Rh and Ir, derived from measurements, the mean absolute error was 0.33 eV (29% of the mean size) in rev-vdW-DF2, 0.49 (43%) in r²SCAN+rVV10, 0.33 (29%) in optB88-vdW and 0.29 (25%) in RPBE. In rev-vdW-DF2, all of them were too strong. RPBE's error is mostly that of NH₃ and two alkanes, which it binds too weakly or not at all. In rev-vdW-DF2, 7 differences between them of over 0.2 eV (0.61 on average) were 25% off, and 100% had the right sign. So rev-vdW-DF2 missed our pass mark (0.2 eV and 25%, with differences under 50% off and 85% right in sign). Trends between faces are barely tested. No measured case had a halogen, a precursor or a large ligand, or was on Mo or a compound.", "In all 26 whole reactions that were checked against tabulated enthalpies (of metal halides, carbonyls and RuO₄), all four methods put the way from the gaseous precursor to the film too far uphill, by a mean 1.6 to 1.9 eV a molecule (47% to 57% of the mean size). Their spread doesn't show this error, and how it's shared among the steps is unknown.", "That check is of clean faces. Among spectators only two values were checked, water's binding among O on Ru and CO's barrier to burning among O on Rh (with 0.44 of a layer, against the measured 0.5), and the mean absolute error was 0.18 eV (20% of the mean size) in rev-vdW-DF2, 0.33 (37%) in r²SCAN+rVV10, 0.18 (21%) in optB88-vdW and 0.27 (30%) in RPBE. These are too few for a pass.", "A lower arrangement may exist. A fragment that is no step's reactant has seldom had such a start.", "Of 161 random states and tops on covered faces, a search twice as long from another seed found one lower by over 0.1 eV for 29 (18%), by 1.12 eV at most, and only a higher one for 25. It found one for 1 of the 2 that had none.", "In 14 random cases with no spin in the narrower cells, VASP's r²SCAN+rVV10 gave the saddles' heights over their two ends within 0.008 eV of this program's on average (1.0% of their mean size), and 0.04 eV at worst."], "search": "The learned potential PET-MAD relaxed 56 starts, and then 32 changes to the lowest. The starts brought the free molecule down onto the layer or into a hole in it, or took its poses from the clean face, so a lower form may lie behind a barrier. Some were set aside, as it broke up (5 starts). Another learned potential relaxed the lowest again. DFT relaxed 6 of the proposed structures.", "reaction": "MoOCl4(g) → MoOCl4*", "its_energy_eV": {"covered": {"rev-vdW-DF2": -2.33, "r²SCAN+rVV10": -2.56, "optB88-vdW": -2.34, "RPBE": -0.61, "range": "1.95 eV, 99% of their mean size (0.23 eV without RPBE)", "signs": "agree"}, "clean": {"rev-vdW-DF2": -2.91, "r²SCAN+rVV10": -3.27, "optB88-vdW": -2.97, "RPBE": -1.55}}, "rise_from_the_clean_face_eV": {"rev-vdW-DF2": 0.58, "r²SCAN+rVV10": 0.71, "optB88-vdW": 0.63, "RPBE": 0.94, "range": "0.36 eV, 50% of their mean size (0.13 eV without RPBE)", "signs": "agree"}, "in_rev-vdW-DF2": {"bonded": "Mo to 1 Mo and 1 Si; Cl to 1 Si; O to 1 Si", "bonded_on_the_clean_face": "Mo to 1 Mo and 1 Si; Cl to 1 Si (×3)", "bonds_to_the_slab_Å": {"Mo1–Si(s)": [2.54], "Mo1–Mo(s)": [3.4], "Cl3–Si(s)": [2.17], "O6–Si(s)": [1.76]}, "own_bonds_Å": {"Mo1–Cl2": 2.38, "Mo1–Cl3": 2.75, "Mo1–Cl4": 2.35, "Mo1–Cl5": 2.31, "Mo1–O6": 1.82}, "bader_charge_e": -1.6, "bader_charges_e": {"Mo1": 1.7, "Cl2": -0.49, "Cl3": -0.67, "Cl4": -0.52, "Cl5": -0.44, "O6": -1.17}, "work_function_eV": {"the_layer_alone": 4.85, "with_it": 5.82}, "to_the_nearest_spectators_Å": ["Cl3–H(l) 2.65", "O6–H(l) 2.66", "Cl4–H(l) 3.14"], "structure_Å": "Mo1 0.00 0.00 1.91; Cl2 -0.79 -2.19 2.46; Cl3 1.37 2.38 2.01; Cl4 -1.89 1.39 2.11; Cl5 0.35 0.16 4.20; O6 1.61 -0.46 1.21; Mo(s) -0.04 0.98 -1.34; Si(s) -1.28 -0.87 -0.10; Si(s) 1.80 2.37 -0.11; Si(s) 2.29 -0.04 -0.37; H(l) 2.97 3.77 0.43; H(l) 2.93 -2.62 0.40; H(l) -4.81 2.39 1.50"}, "doubts": ["Some of these results are doubtful; see the notes after them."], "notes_on_the_results": {"doubts": ["MoOCl4* on the clean face moves distant atoms of the slab by up to 0.46 Å, so its energy may include a change of the face itself.", "On PET-MAD 17 of 64 starts of MoOCl4* on the clean face broke up, so it may split as it lands. Its state is only the lowest that stayed whole."]}, "run_times": ["a search for a fragment's layers with the learned potential PET-MAD (113 atoms): 2,880 s on 16 vCPUs (AMD EPYC).", "anneals by molecular dynamics, and relaxations with a learned potential, and not DFT (93 atoms): 134 s on one shared H100.", "relaxations with a learned potential, and not DFT, 2 runs (93 to 99 atoms): 2 to 3 s each on one shared H100.", "rev-vdW-DF2 relaxation of a slab in our DFT code, 11 runs (93 to 99 atoms): 46 to 1,120 s each on 16 vCPUs (AMD EPYC, Intel Xeon).", "rev-vdW-DF2 single point on a slab in our DFT code, with a search for lower electronic states, 6 runs (93 to 99 atoms): 30 to 911 s each on 16 vCPUs (AMD EPYC, Intel Xeon).", "a search for a fragment's poses with the learned potential PET-MAD (90 atoms): 503 s on 16 vCPUs (AMD EPYC).", "a search for a fragment's poses among spectators with the learned potential PET-MAD (99 atoms): 670 s on 16 vCPUs (AMD EPYC).", "r²SCAN+rVV10 single point on a slab in our DFT code, with a search for lower electronic states, 3 runs (93 to 99 atoms): 132 to 3,710 s each on 16 vCPUs (AMD EPYC, Intel Xeon).", "optB88-vdW single point on a slab in our DFT code, with a search for lower electronic states, 3 runs (93 to 99 atoms): 50 to 544 s each on 16 vCPUs (AMD EPYC).", "RPBE single point on a slab in our DFT code, with a search for lower electronic states, 3 runs (93 to 99 atoms): 64 to 571 s each on 16 vCPUs (Intel Xeon).", "rev-vdW-DF2 force constants of an adsorbate by finite differences in our DFT code (99 atoms): 648 s on 16 vCPUs (AMD EPYC).", "rev-vdW-DF2 relaxation with a molecule's height held in our DFT code, with the learned potential PET-MAD choosing the steps, 2 runs (99 atoms): 180 to 401 s each on 16 vCPUs (AMD EPYC)."]}